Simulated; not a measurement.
{"formula": "MgFeV(P2O7)2", "space_group": "P1", "property": "magnetic ordering temperature, exchange couplings and magnons", "method": {"name": "r²SCAN+U (U = 2.5 eV on Fe and 1 eV on V) fit to collinear orders' energies, with a classical Monte Carlo", "program": "The DFT code and UppASD 6.0.2", "known_error": "On oxides and fluorides with a U it was mostly too low, and came within a quarter of the measured ordering temperature for 7 of 9 in our first test but only 1 of 11 in a second, where it gave 0.1 to 2 times the measured one, and it was far too high for a ferromagnetic iodide."}, "notes": ["The couplings are from the energies of collinear orders, with the relaxed crystal held. 27 runs were made, in cells of up to 42 atoms. The k-meshes have 20 to 48 points.", "In a ferrimagnet the Curie–Weiss temperature describes only the susceptibility far above the transition, and says little about the transition itself.", "The Curie–Weiss temperature is much rougher than an ordering temperature, and can have the wrong sign where couplings compete.", "A coupling's neighbours are the number of such pairs that an atom of its first site has, on average.", "With a U the couplings and magnons may still be too strong. Classical spins order too low, which can hide that in the temperature.", "The remaining notes are on the crystal's structure and ground state.", "In our tests on oxides, the gap in r²SCAN with a U missed measured ones by 0.5 eV on average, and was about as often too wide as too narrow.", "r²SCAN+U can choose the wrong magnetic order, or give one to a crystal that really has none."], "caution": "The crystal's structure or ground state is in some doubt; see the notes after the results.", "values": {"curie_temperature_K": 8.8, "mean_field_temperature_K": 13, "curie_weiss_temperature_K": -12, "model_keeps_the_order": true, "magnon_bandwidth_meV": 4.0, "spin_wave_stiffness_meV_Å2": 18, "exchange_stiffness_pJ_per_m": 0.08, "mean_spins_with_what_they_induce_μB": {"Fe": 5.0, "V": 2.0}, "chief_couplings": [{"pair": "Fe–Fe", "distance_Å": 4.85, "neighbours": 2, "spins": "parallel", "J_meV": -0.31}, {"pair": "Fe–Fe", "distance_Å": 6.88, "neighbours": 2, "spins": "parallel", "J_meV": -0.03}, {"pair": "Fe–Fe", "distance_Å": 6.99, "neighbours": 2, "spins": "parallel", "J_meV": -0.07}, {"pair": "V–V", "distance_Å": 4.85, "neighbours": 2, "spins": "parallel", "J_meV": 0.14}, {"pair": "Fe–V", "distance_Å": 5.14, "neighbours": 1, "spins": "opposed", "J_meV": -0.29}, {"pair": "Fe–V", "distance_Å": 5.34, "neighbours": 1, "spins": "opposed", "J_meV": -0.77}, {"pair": "Fe–V", "distance_Å": 5.39, "neighbours": 1, "spins": "opposed", "J_meV": -0.19}, {"pair": "Fe–V", "distance_Å": 5.77, "neighbours": 1, "spins": "opposed", "J_meV": -0.63}, {"pair": "Fe–V", "distance_Å": 6.22, "neighbours": 1, "spins": "opposed", "J_meV": -0.73}, {"pair": "Fe–V", "distance_Å": 6.22, "neighbours": 1, "spins": "opposed", "J_meV": -0.21}, {"pair": "Fe–V", "distance_Å": 6.46, "neighbours": 1, "spins": "opposed", "J_meV": -0.53}, {"pair": "Fe–V", "distance_Å": 6.49, "neighbours": 1, "spins": "opposed", "J_meV": -0.13}]}, "structure": {"cell": {"a": 4.85, "b": 6.879, "c": 8.244, "alpha": 89.57, "beta": 90.91, "gamma": 70.82}, "sites": [["Mg", "1a", -0.0489, 0.1697, 0.0468], ["Fe", "1a", 0.3703, 0.726, 0.188], ["V", "1a", 0.9265, 0.195, 0.665], ["P", "1a", 0.3406, 0.3769, 0.4537], ["P", "1a", 0.5296, 0.957, 0.8572], ["P", "1a", 0.7552, 0.9809, 0.3599], ["P", "1a", 0.9248, 0.5563, 0.9558], ["O", "1a", -0.0203, 0.9727, 0.2264], ["O", "1a", 0.1637, 0.636, 1.0095], ["O", "1a", 0.0674, 0.3252, 0.4895], ["O", "1a", 0.3243, 0.0081, 0.7143], ["O", "1a", 0.2655, 0.573, 0.3536], ["O", "1a", 0.3776, 0.9722, 0.0211], ["O", "1a", 0.5231, 0.2064, 0.3255], ["O", "1a", 0.5291, 0.3707, 0.603], ["O", "1a", 0.6037, 0.8248, 0.3328], ["O", "1a", 0.7129, 0.7198, 0.8347], ["O", "1a", 0.7482, 0.5075, 0.0959], ["O", "1a", 0.7466, 0.0777, 0.8639], ["O", "1a", 0.8779, 0.9727, 0.5284], ["O", "1a", 1.0294, 0.3555, 0.8627]], "relaxed_in": "r²SCAN+U (U = 2.5 eV on Fe and 1 eV on V)", "starting_structure": "a calculated one from the Materials Project"}, "ground_state": {"method": "r²SCAN+U", "program": "dft", "energy_above_hull_meV_per_atom": 27, "magnetic_order": "ferrimagnetic"}, "notes_on_the_results": {"notes": ["They are fitted to E = −Σ J e·e over pairs of unit vectors, so a positive J favours parallel spins. There are 16 couplings, out to 8.2 Å, which take in those of longer bonds. Of the couplings, 4 are too small to tell from none, and taken as none. The fit has no separate term for 3 bonds within that reach, the shortest at 7.82 Å, so their couplings are either missing or taken in by others. The fit misses the energies by 0.01 meV per spin, where those energies span 3.5 meV per spin.", "All of one atom's couplings add up to: Fe +2.66, V +3.74 meV. In such a sum each counts as positive where it favours this order. In the model, parallel spins lie 3.5 meV per spin above this order, with the structure held.", "In the model this order is stable against every small turn, so no spiral, canting or other order lies lower.", "The magnons are from linear spin-wave theory without anisotropy. Their stiffness is the geometric mean of three principal values that run from 7.5 to 45 meV Å².", "With the same couplings, quantum spins that all had one S would have mean-field and Curie–Weiss temperatures (S + 1)/S times as large as these classical ones. But the model's moments differ in size, and if the real spins do too, no such factor holds.", "The remaining notes are on the crystal's structure and ground state.", "The crystal's relaxation moved far from the starting structure."]}, "run_times": {"this_property": ["r²SCAN+U single point, 27 runs (spin-polarised): from 11 s (21 atoms, 48 k-points) to 92 s (42 atoms, 36 k-points) on 16 vCPUs, summing to 13 min.", "UppASD, classical Heisenberg Monte Carlo temperature scan with the model's ground state and spin waves (2 spins and 12 couplings per cell, supercells of some thousands of spins): 25 s on 16 vCPUs (AMD EPYC).", "Together these used 3.6 vCPU-hours."]}}